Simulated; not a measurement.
{"formula": "C4H4N6O4", "space_group": "P2_1/c", "property": "relaxed structure and formation energy", "method": {"name": "r²SCAN+rVV10", "program": "dft", "known_error": "On molecular and organic crystals with hydrogen in our tests, none with a Hubbard U, it put 14 formation energies 0.1 eV per atom below their measured enthalpies, and made volumes 5% too small, on average. Its competing phases and elements may have used any of our builds. Put on one zero, their energies agreed within 0.13 meV per atom in nine of ten, but about one magnetic run in fifty ended in another state."}, "notes": ["The hull is built from a list of measured and predicted phases of these elements, in the same method. Most of those were relaxed by a learned potential and then loosely by DFT, which in a few left the potential's cell as it was.", "The formation energy leaves out zero-point energy, which matters with so much hydrogen, and in our tests those of compounds rich in N–H bonds lay 0.06 to 0.19 eV per atom below their measured enthalpies.", "The cohesive energy is relative to free atoms, and not to free molecules.", "An organic compound can lie far above the hull and still keep, since its bonds change only over high barriers.", "The groups are judged by their atoms' distances, and leave out bonds to metals.", "A label such as C1 counts that element's sites, in the structure's order.", "The formation energy is relative to graphite, H₂ molecules, O₂ molecules and N₂ molecules.", "Our list of phases has no other structure of this formula, so none was compared."], "caution": "Some of these results are doubtful; see the notes after them.", "structure": {"cell": {"a": 8.961, "b": 12.795, "c": 6.243, "beta": 106.11}, "sites": [["C", "4e", 0.0387, 0.1145, 0.271], ["C", "4e", 0.0907, 0.2217, 0.2819], ["C", "4e", 0.2745, 0.0567, 0.2605], ["C", "4e", 0.3349, 0.1624, 0.2821], ["H", "4e", 0.0452, 0.1234, 0.7776], ["H", "4e", 0.1131, 0.705, 0.7287], ["H", "4e", 0.4409, 0.6327, 0.2173], ["H", "4e", 0.5105, 0.2638, 0.3024], ["O", "4e", 0.1577, 0.494, 0.2552], ["O", "4e", 0.2057, 0.6566, 0.209], ["O", "4e", 0.3048, 0.6196, 0.702], ["O", "4e", 0.4933, 0.0198, 0.7398], ["N", "4e", -0.0003, 0.6963, 0.7194], ["N", "4e", 0.1167, 0.5862, 0.2317], ["N", "4e", 0.1308, 0.037, 0.2565], ["N", "4e", 0.2383, 0.2405, 0.2902], ["N", "4e", 0.367, 0.533, 0.7397], ["N", "4e", 0.4799, 0.1873, 0.2924]], "relaxed_in": "r²SCAN+rVV10", "before_relaxation": {"source": "a measured one from the Crystallography Open Database", "space_group": "P2_1/c", "cell": {"a": 9.014, "b": 12.96, "c": 6.394, "beta": 100.77}, "sites": [["C", "4e", 0.0366, 0.1188, 0.2551], ["C", "4e", 0.0874, 0.2246, 0.2559], ["C", "4e", 0.2718, 0.0609, 0.2528], ["C", "4e", 0.3293, 0.1646, 0.2571], ["H", "4e", 0.039, 0.125, 0.752], ["H", "4e", 0.1, 0.705, 0.747], ["H", "4e", 0.463, 0.646, 0.239], ["H", "4e", 0.497, 0.247, 0.262], ["O", "4e", 0.1555, 0.5009, 0.2512], ["O", "4e", 0.2093, 0.6623, 0.2435], ["O", "4e", 0.3104, 0.6142, 0.7378], ["O", "4e", 0.4979, 0.0156, 0.744], ["N", "4e", 0.002, 0.6935, 0.7452], ["N", "4e", 0.1178, 0.5916, 0.2469], ["N", "4e", 0.1293, 0.0415, 0.2522], ["N", "4e", 0.2327, 0.2428, 0.2573], ["N", "4e", 0.3674, 0.5284, 0.7493], ["N", "4e", 0.4713, 0.189, 0.2588]]}}, "values": {"formation_energy_eV_per_atom": -0.174, "energy_above_hull_meV_per_atom": 463, "cohesive_energy_eV_per_atom": 4.64, "band_gap_eV": 1.88, "gap_is_direct": false, "least_direct_gap_eV": 1.93, "density_g_per_cm3": 1.93, "volume_Å3_per_atom": 9.55, "magnetic_order": "none", "covalent_groups_of_non_metals_per_formula_unit": {"C4H4N6O4": 1}, "dimensions_of_bonding": 0, "is_polar": false, "nearest_neighbours_Å": {"H–N": 1.01, "O–N": 1.23, "C–N": 1.31}, "neighbours": {"C1, C2, C3 and C4": "2 N at 1.31 to 1.44 Å and 1 C at 1.44 to 1.45 Å", "H1 and H2": "1 N at 1.01 to 1.02 Å, facing 1 O at 1.84 to 1.97 Å (N–H···O 122 to 168°)", "H3 and H4": "1 N at 1.01 Å, facing 1 O at 2.00 to 2.23 Å (N–H···O 122 to 146°)", "O1, O2, O3 and O4": "1 N at 1.23 to 1.24 Å", "N1 and N6": "2 H at 1.01 to 1.02 Å (119 to 120° apart) and 1 C at 1.32 Å", "N2 and N5": "2 O at 1.23 to 1.24 Å (122° apart) and 1 C at 1.43 to 1.44 Å", "N3 and N4": "2 C at 1.31 to 1.33 Å (119 to 121° apart)"}, "lowest_mixture_of_other_formulas": [{"formula": "C3H3O3N3", "space_group": "C2/c", "share_of_atoms": 0.889, "formation_energy_eV_per_atom": -0.711, "structure_is_from": "the Materials Project"}, {"formula": "N2", "space_group": "P4_2/mnm", "share_of_atoms": 0.111, "formation_energy_eV_per_atom": -0.047, "structure_is_from": "the Materials Project"}], "energy_above_that_mixture_meV_per_atom": 463}, "measured": ["Measured at 294 K: a = 9.014 Å, b = 12.960 Å, c = 6.394 Å and β = 100.77° (Gilardi and Butcher, Acta Crystallographica E, 2001; COD 2200550). The relaxed volume is 6.3% smaller. In the measured cell, the relaxed fractional coordinates put every atom but H within 0.24 Å of its measured place, and every H within 0.35 Å. A measured place of H is often rough, above all where it was found with X-rays, which hardly see H and put it too near the atom that it is bonded to.", "Measured: volume 10.19 Å³/atom (294 K, diffraction)."], "notes_on_the_results": {"notes": ["DFT reaches this structure both by itself and after a learned potential has taken the relaxation's first steps. No distortion of lower symmetry was looked for, except any that an order of spins or orbitals brings, so the crystal may be unstable against one.", "Its volume ends 6% smaller than in the measured structure from which it began. The calculation leaves out thermal and zero-point expansion.", "The strongest bonds, judged by their lengths, form separate C₄H₄O₄N₆ groups, and the shortest contact between those is H–O at 1.84 Å. Between atoms other than H it is O–N at 2.84 Å.", "No moments survive from a start with parallel spins.", "The band gap is indirect, from a point near k = (0.07, 0, 0.26) to a point near k = (0.19, 0, −0.5). At their nearest, the two edges' k-points lie 0.27 Å⁻¹ apart. The least direct gap lies at a point near k = (0.07, 0, −0.38). Here k is in the reciprocal axes of the conventional cell.", "In our tests on crystals of molecules, so narrow a gap in r²SCAN+rVV10 was typically 25 to 40% narrower than HSE06's, which may itself be too narrow."]}, "run_times": {"relaxation_and_ground_state": ["The learned potential PET-MAD, first guess at the structure, which DFT may not use (72 atoms): 45 s on 4 vCPUs (AMD EPYC).", "r²SCAN+rVV10 single point, 2 runs (72 atoms, 12 k-points, spin-polarised): 22 to 24 s each on 16 vCPUs (Intel Xeon).", "r²SCAN+rVV10 relaxation, 4 runs (72 atoms): from 18 s (12 k-points, 7 steps) to 38 s (12 k-points, 10 steps) on 16 vCPUs, summing to 1.9 min.", "r²SCAN+rVV10 single point with band energies, 3 runs (72 atoms, 12 k-points): from 16 s (bands at 20 k-points) to 32 s (bands at 69 k-points) on 16 vCPUs (Intel Xeon), summing to 65 s.", "Together these used 64 vCPU-minutes."]}}